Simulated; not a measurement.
{"formula": "YMnO3", "space_group": "P6_3cm", "property": "a calculation that gave no result", "of": "relaxed structure and ground state", "method": {"name": "vdW-DF-cx", "program": "VASP 6.6.1", "in_general": "The crystal is relaxed with density functional theory in VASP, a plane-wave PAW code, using vdW-DF-cx, a nonlocal van der Waals functional, with spin. DFT starts from a learned potential's guess (PET-MAD or PET-OMat) where that lies near the starting structure, and from the starting structure too where the guess goes far. A few collinear magnetic orders are tried wherever a moment survives, and the relaxation keeps the starting symmetry unless such an order lowers it. All this is at 0 K, for perfectly ordered crystals, without zero-point energy, spin–orbit coupling or a Hubbard U. VASP gives the energies, forces and stresses, and our own optimiser moves the atoms and the cell, with the stress corrected for the finite cutoff."}, "notes": ["Its times may leave out other runs that it had begun."], "structure": {"relaxed_in": null, "starting_structure": "a measured one from the Crystallography Open Database", "before_relaxation": {"space_group": "P6_3cm", "cell": {"a": 6.139, "c": 11.407}, "sites": [["Y", "2a", 0, 0, 0], ["Y", "4b", "1/3", "2/3", 0.0408], ["Mn", "6c", 0.3352, 0, 0.2743], ["O", "2a", 0, 0, 0.2961], ["O", "4b", "1/3", "2/3", 0.2557], ["O", "6c", 0.3083, 0, 0.1116], ["O", "6c", 0.3587, 0, 0.4371]]}}, "notes_on_the_results": {"notes": ["The electrons did not reach self-consistency."]}, "run_times": {"this_calculation": ["VASP, vdW-DF-cx single point (30 atoms, 18 k-points, spin-polarised, light settings): 37 min on 32 vCPUs (AMD EPYC).", "The learned potential PET-OMat, finite-difference Hessian to precondition DFT's relaxation (30 atoms): 11 s on 4 vCPUs (AMD EPYC).", "VASP, vdW-DF-cx relaxation, with its SCF unconverged, 2 runs (30 atoms, 75 k-points, spin-polarised): 76 min to 2.8 h each on 32 vCPUs.", "VASP, check of an input that wasn't run, unfinished: 1 s on 32 vCPUs (AMD EPYC).", "Together these used 149 vCPU-hours."]}}